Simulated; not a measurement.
{"formula": "La4ZnSe2S", "space_group": "P2/m", "property": "orbital make-up of the electronic states", "method": {"name": "r²SCAN+rVV10, with Löwdin's projections of the states", "program": "our DFT code", "known_error": "In our tests on 61 crystals, our DFT code and VASP agreed within 0.05 eV on a centre and 1 point on a share nine times in ten, but another choice of orbitals often changes a share by 10 to 60% of itself, and typically moves a centre by 0.1 eV, or by 0.3 for an early metal's d and 0.7 for a metal's p."}, "notes": ["Our DFT code projects the states on free atoms' orbitals, made orthogonal by Löwdin's method, and our own script averages over energy, so counts and shares are approximate.", "A shell's centre is the mean energy of the middle 80% of its filled states, over all its element's atoms, and its marks are the means around their 10% and 90% points. Its count includes its share of the bonds, so a formally empty shell has one too.", "In our tests against measurement (in arXiv:1505.05245 and arXiv:2007.11150), r²SCAN put the d states of Zn and Cd 1.6 to 3.2 eV too high.", "Energies are from the Fermi level, and states are counted down to −12 eV, or −17 for La 5d, Zn 3d, Se 4p and S 3p. A shell may have gaps between its marks, so its centre is a mean and needn't be a level. Weight in a distant band can pull a mark far out, and the centre too.", "Densities of states are of both spins, and are converged to about 5%, except beside narrow peaks and in dips. Those at the Fermi level are averaged over about 0.1 eV, so beside a steep edge they take in its tail.", "The rest of the states lies in shells that aren't named, such as most elements' outer s, or in no orbital, as between the atoms. Most metals' empty p shells aren't projected on, so their neighbours' counts and shares take in part of that weight.", "The d shell of La is wide enough to take in part of the neighbours' states, so its weight in the filled states and at the Fermi level can be too high.", "The f shell of La is empty in the free atom, so its count is mixed in from other states, and its weight in the filled states and at the Fermi level depends much on the projection.", "These states are calculated without spin–orbit coupling, which would split Se 4p."], "structure": {"cell": {"a": 7.455, "b": 4.215, "c": 7.514, "beta": 108.83}, "sites": [["La", "2m", 0.2573, 0, 0.7585], ["La", "2n", 0.2519, 0.5, 0.2462], ["Zn", "1a", 0, 0, 0], ["Se", "1f", 0, 0.5, 0.5], ["Se", "1g", 0.5, 0, 0.5], ["S", "1e", 0.5, 0.5, 0]], "relaxed_in": "r²SCAN+rVV10", "starting_structure": "a calculated one from the Alexandria database"}, "values": {"filled_shells": {"La 5d": {"electrons_per_atom": 2.2, "centre_eV": -2.39, "lower_mark_eV": null, "upper_mark_eV": -0.3}, "La 4f": {"electrons_per_atom": 0.2, "centre_eV": -2.26, "lower_mark_eV": -4.5, "upper_mark_eV": -0.2}, "Zn 3d": {"electrons_per_atom": 9.9, "centre_eV": -7.17, "lower_mark_eV": -7.2, "upper_mark_eV": -7.1}, "Se 4p": {"electrons_per_atom": 4.4, "centre_eV": -4.09, "lower_mark_eV": -4.9, "upper_mark_eV": -3.5}, "S 3p": {"electrons_per_atom": 4.5, "centre_eV": -4.31, "lower_mark_eV": -5.0, "upper_mark_eV": -3.6}}, "states_at_the_fermi_level_per_eV_per_atom": 0.48, "mean_states_per_eV_per_atom_in_ranges_from_the_fermi_level": {"−1.5 to 0 eV": 0.5, "−0.3 to 0 eV": 0.69, "0 to 0.3 eV": 0.52, "0 to 1.5 eV": 0.81}, "shares_at_the_fermi_level_percent": {"La 5d": 68, "La 4f": 11, "Se 4p": 5, "S 3p": 1, "the rest": 15}, "states_at_the_fermi_level_per_eV_per_atom_of_its_element": {"La 5d": 0.66, "La 4f": 0.1, "Zn 3d": 0.01, "Se 4p": 0.089, "S 3p": 0.031}}, "ground_state": {"method": "r²SCAN+rVV10", "program": "our DFT code", "energy_above_hull_meV_per_atom": 53, "magnetic_order": "none"}, "notes_on_the_results": {"notes": ["Part of La 5d lies far down, among the s bands, which pull its lower mark down to −7.2 eV, so that isn't given as a value.", "Within 1.5 eV of the Fermi level the density of states, per eV and atom and averaged over about 0.1 eV, is highest (1.60) at the upper end of that range. Unaveraged, it is under 0.002, as in a gap or a very light band, from about −3.13 to −1.18 eV."]}, "run_times": {"this_property": ["Our DFT code, r²SCAN+rVV10 single point with density of states (8 atoms, 225 k-points, 1,440-point k-mesh for the density of states): 39 s on 16 vCPUs (AMD EPYC)."]}}